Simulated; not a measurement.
{"formula": "CaC2O4", "space_group": "C2/m", "property": "effective masses", "method": {"name": "r²SCAN without spin–orbit coupling or phonons, as the bare bands' conductivity masses, averaged over each edge's carriers at 300 K", "program": "The DFT code and BoltzTraP2 26.3.1"}, "notes": ["A carrier's mass is the harmonic mean over directions.", "The distance to the next band is the least at one k-point, among the states within 0.1 eV of the edge.", "A density-of-states mass gives the effective density of states at 300 K, and can lie under the conductivity mass where a band isn't parabolic.", "Values are capped at 50 mₑ. A heavier mass is only rough, and the interpolation's noise can make it far too light.", "Coordinates of k are in the reciprocal axes of the conventional cell.", "The remaining notes are on the crystal's structure and ground state.", "The gap in r²SCAN is typically 20 to 30% too narrow, by our tests."], "caution": "Some of these results are doubtful; see the notes after them.", "structure": {"cell": {"a": 9.752, "b": 7.369, "c": 6.215, "beta": 101.65}, "sites": [["Ca", "4i", 0.1789, 0, 0.9661], ["C", "4g", 0, 0.3942, 0], ["C", "4i", 0.0695, 0, 0.4559], ["O", "4i", 0.0547, 0, 0.2492], ["O", "4i", 0.182, 0, 0.5917], ["O", "8j", 0.1122, 0.3182, 0.9818]], "relaxed_in": "r²SCAN", "starting_structure": "a calculated one from the Open Quantum Materials Database"}, "values": {"electron_mass_mₑ": 4.8, "electron_masses_by_direction_mₑ": {"along b": 3.1, "at 15° from c": 5.0, "at 15° from the normal to the bc plane": 10}, "electron_density_of_states_mass_mₑ": 7.3, "effective_density_of_conduction_states_at_300_K_per_cm3": 4.9e+20, "conduction_bottom_at": "near k = (0.04, 0.4, −0.49)", "distance_to_the_next_conduction_band_eV": 0.59, "hole_mass_mₑ": 15, "hole_masses_by_direction_mₑ": {"at 5° from c": 6.7, "at 5° from the normal to the bc plane": 34, "along b": "over 50"}, "hole_density_of_states_mass_mₑ": 12, "effective_density_of_valence_states_at_300_K_per_cm3": 1.1e+21, "valence_top_at": "zone-boundary point k = (1, 0, 0)", "distance_to_the_next_valence_band_eV": 0.36}, "ground_state": {"method": "r²SCAN", "program": "dft", "energy_above_hull_meV_per_atom": 70, "magnetic_order": "none"}, "notes_on_the_results": {"notes": ["Holes, whose edge lies at the zone-boundary point k = (1, 0, 0): 6.70 mₑ at 5° from c, 33.5 at 5° from the normal to the bc plane and 51 along b, with a harmonic mean of 15.1. Their density-of-states mass, with all bands and valleys, is 12.2 mₑ. At the edge's own wavevector, the next band lies 0.77 eV lower. Among the states within 0.1 eV of the edge, that vertical distance falls to about 0.36 eV."], "on_the_method": {"known_error": "We have no test on bands as narrow as its electrons' and holes', whose masses depend strongly on the functional, and whose real carriers often hop as small polarons."}}, "run_times": {"this_property": ["r²SCAN single point with band energies, 4 runs (14 atoms, 45 k-points): from 8 s (bands at 88 k-points) to 15 s (bands at 291 k-points) on 16 vCPUs (AMD EPYC), summing to 46 s.", "r²SCAN single point with band energies (14 atoms, 45 k-points, bands at 1 k-point): 8 s on 4 vCPUs (AMD EPYC).", "BoltzTraP2, band interpolation and Boltzmann transport (14 atoms, 3 bands, 339 irreducible k-points): 3 s on 4 vCPUs (AMD EPYC).", "Together these used 13 vCPU-minutes."]}}